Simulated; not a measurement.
{"formula": "HfMn2Al5", "space_group": "I4/mmm", "property": "orbital make-up of the electronic states", "method": {"name": "r²SCAN, with Löwdin's projections of the states", "program": "our DFT code", "known_error": "In our tests on 61 crystals, our DFT code and VASP agreed within 0.05 eV on a centre and 1 point on a share nine times in ten, but another choice of orbitals often changes a share by 10 to 60% of itself, and typically moves a centre by 0.1 eV, or by 0.3 for an early metal's d and 0.7 for a metal's p."}, "notes": ["Our DFT code projects the states on free atoms' orbitals, made orthogonal by Löwdin's method, and our own script averages over energy, so counts and shares are approximate.", "A shell's centre is the mean energy of the middle 80% of its filled states, over all its element's atoms, and its marks are the means around their 10% and 90% points. Its count includes its share of the bonds, so a formally empty shell has one too.", "Energies are from the Fermi level, and states are counted down to −12 eV, or −17 for Hf 5d and Al 3p. A shell may have gaps between its marks, so its centre is a mean and needn't be a level. Weight in a distant band can pull a mark far out, and the centre too.", "Densities of states are of both spins, and are converged to about 5%, except beside narrow peaks and in dips. Those at the Fermi level are averaged over about 0.1 eV, so beside a steep edge they take in its tail.", "The rest of the states lies in shells that aren't named, such as most elements' outer s, or in no orbital, as between the atoms. Most metals' empty p shells aren't projected on, so their neighbours' counts and shares take in part of that weight.", "These states are calculated without spin–orbit coupling, which would split Hf 5d.", "The remaining notes are on the crystal's structure and ground state.", "r²SCAN can give a metal moments that are too large, or that the real one lacks, and can choose the wrong order."], "structure": {"cell": {"a": 3.957, "c": 15.503}, "sites": [["Hf", "2a", 0, 0, 0], ["Mn", "4e", 0, 0, 0.2431], ["Al", "2b", 0, 0, 0.5], ["Al", "8g", 0, 0.5, 0.1375]], "relaxed_in": "r²SCAN", "starting_structure": "a calculated one from the Open Quantum Materials Database"}, "values": {"filled_shells": {"Hf 5d": {"electrons_per_atom": 3.6, "centre_eV": -2.54, "lower_mark_eV": -6.0, "upper_mark_eV": -0.6}, "Mn 3d": {"electrons_per_atom": 5.9, "centre_eV": -2.43, "lower_mark_eV": -4.3, "upper_mark_eV": -0.8}, "Al 3p": {"electrons_per_atom": 2.3, "centre_eV": -3.84, "lower_mark_eV": -7.8, "upper_mark_eV": -1.1}}, "states_at_the_fermi_level_per_eV_per_atom": 0.33, "mean_states_per_eV_per_atom_in_ranges_from_the_fermi_level": {"−1.5 to 0 eV": 0.49, "−0.3 to 0 eV": 0.33, "0 to 0.3 eV": 0.31, "0 to 1.5 eV": 0.45}, "shares_at_the_fermi_level_percent": {"Mn 3d": 51, "Al 3p": 23, "Hf 5d": 16, "the rest": 10}, "states_at_the_fermi_level_per_eV_per_atom_of_its_element": {"Hf 5d": 0.43, "Mn 3d": 0.67, "Al 3p": 0.12}}, "ground_state": {"method": "r²SCAN", "program": "our DFT code", "energy_above_hull_meV_per_atom": 0, "magnetic_order": "ferromagnetic"}, "notes_on_the_results": {"notes": ["Within 1.5 eV of the Fermi level the density of states, per eV and atom and averaged over about 0.1 eV, is highest (0.74) at the upper end of that range. Within 1.5 eV of the Fermi level it is lowest (0.26) at +0.75 eV."]}, "run_times": {"this_property": ["Our DFT code, r²SCAN single point with density of states (8 atoms, 9×9×9 k-mesh, 17×17×17 k-mesh for the density of states, spin-polarised): 36 s on 16 vCPUs (AMD EPYC)."]}}